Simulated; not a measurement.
{"series": "Core levels after a step on several surfaces: first NMe₂ is adsorbed alone; and in this step it breaks at its C–H bond", "what_changes": "the surface", "about": "These values are gathered from the members' own records, and the series may have further members that aren't given here. A pair of members is compared in the methods that have both. The methods disagree on it if two put it in opposite orders, each by more than any stated margin, and it's otherwise too close to tell if one is within that margin. Signs are counted likewise. A percentage is null where the mean size is within the margin. Agreement between methods doesn't show that they're right.", "quantities": [{"quantity": "N 1s binding energy from the Fermi level, in eV", "methods_and_checks": ["Plane-wave PAW DFT in VASP 6.6.1, as the difference of total energies with and without a core hole, corrected on a surface for the hole's periodic images. Each functional takes the same structure, which r²SCAN+rVV10 in our DFT code relaxed, mostly from a learned potential's proposal. Each element's binding energies are tied to one measured line, so the functionals' agreement on their size shows little, and it's their changes between members that test them. The runs have a frozen core, and on our test molecules r²SCAN's 2p shifts of Al, Si, P and S were on average 6 to 7% larger than all-electron PySCF's, by up to 0.6 eV, and some metals' were off by as large a share or more. A small shift whose initial- and final-state parts nearly cancel can be off by a larger one. A member with unlike atoms of an element gives the sort that its note names. Unless the quantity names an element, that atom can be of another element from one member to the next, as the one that binds comes first. Outside metals each face has its own zero, its vacuum level, so a change of binding energy between faces includes that of their potentials, and spectra wouldn't show it as it stands. Members can differ in their site and coverage, and their own records have the known errors."], "members": [{"member": "bare Co(0001)", "note": "1s of N in C2H5N, bonded to 2 C, and to 2 Co of the surface; its sort is unchecked against measurements", "r²SCAN": 398.21, "RPBE": 398.39, "PBEsol": 398.58}, {"member": "bare Cu(111)", "note": "1s of N in C2H5N, bonded to 2 C, and to Cu of the surface; its sort is unchecked against measurements", "r²SCAN": 399.09, "RPBE": 399.0, "PBEsol": 399.16}, {"member": "bare Ir(111)", "note": "1s of N in C2H5N, bonded to 2 C, and to 2 Ir of the surface; its sort is unchecked against measurements", "r²SCAN": 398.48, "RPBE": 398.59, "PBEsol": 398.79}, {"member": "bare Mo(110)", "note": "1s of N in C2H5N, bonded to 2 C, and to 2 Mo of the surface; its sort is unchecked against measurements", "r²SCAN": 398.38, "RPBE": 398.45, "PBEsol": 398.62}, {"member": "bare Rh(111)", "note": "1s of N in C2H5N, bonded to 2 C, and to 2 Rh of the surface; its sort is unchecked against measurements", "r²SCAN": 398.22, "RPBE": 398.33, "PBEsol": 398.52}, {"member": "bare Ru(0001)", "note": "1s of N in C2H5N, bonded to 2 C, and to 2 Ru of the surface; its sort is unchecked against measurements", "r²SCAN": 398.07, "RPBE": 398.18, "PBEsol": 398.36}, {"member": "bare W(110)", "note": "1s of N in C2H5N, bonded to 2 C, and to 2 W of the surface; its sort is unchecked against measurements", "r²SCAN": 398.58, "RPBE": 398.66, "PBEsol": 398.82}], "agreement": {"margin": 0.1, "all methods": {"on_each_member's_sign": {"agree": 7, "disagree": 0}, "on_each_pair's_order": {"agree": 16, "disagree": 0, "too_close_to_tell": 5}}, "RPBE against r²SCAN": {"on_each_member's_sign": {"agree": 7, "disagree": 0}, "on_each_pair's_order": {"agree": 17, "disagree": 0, "too_close_to_tell": 4}, "mean_difference": 0.0814, "mean_absolute_difference_as_percent_of_the_mean_size": 0.0, "mean_absolute_difference_in_changes_between_members_as_percent_of_their_mean_size": 22.7}, "PBEsol against r²SCAN": {"on_each_member's_sign": {"agree": 7, "disagree": 0}, "on_each_pair's_order": {"agree": 16, "disagree": 0, "too_close_to_tell": 5}, "mean_difference": 0.26, "mean_absolute_difference_as_percent_of_the_mean_size": 0.1, "mean_absolute_difference_in_changes_between_members_as_percent_of_their_mean_size": 27.1}}}, {"quantity": "C 1s binding energy from the Fermi level, in eV", "methods_and_checks": ["Plane-wave PAW DFT in VASP 6.6.1, as the difference of total energies with and without a core hole, corrected on a surface for the hole's periodic images. Each functional takes the same structure, which r²SCAN+rVV10 in our DFT code relaxed, mostly from a learned potential's proposal. Each element's binding energies are tied to one measured line, so the functionals' agreement on their size shows little, and it's their changes between members that test them. The runs have a frozen core, and on our test molecules r²SCAN's 2p shifts of Al, Si, P and S were on average 6 to 7% larger than all-electron PySCF's, by up to 0.6 eV, and some metals' were off by as large a share or more. A small shift whose initial- and final-state parts nearly cancel can be off by a larger one. A member with unlike atoms of an element gives the sort that its note names. Unless the quantity names an element, that atom can be of another element from one member to the next, as the one that binds comes first. Outside metals each face has its own zero, its vacuum level, so a change of binding energy between faces includes that of their potentials, and spectra wouldn't show it as it stands. Members can differ in their site and coverage, and their own records have the known errors."], "members": [{"member": "bare Co(0001)", "note": "1s of C in C2H5N, bonded to 2 H and N, and to 2 Co of the surface; its sort is unchecked against measurements", "r²SCAN": 284.76, "RPBE": 284.89, "PBEsol": 284.99}, {"member": "bare Cu(111)", "note": "1s of C in C2H5N, bonded to 2 H and N; its sort is unchecked against measurements", "r²SCAN": 285.01, "RPBE": 284.89, "PBEsol": 284.96}, {"member": "bare Ir(111)", "note": "1s of C in C2H5N, bonded to 2 H and N, and to Ir of the surface; its sort is unchecked against measurements", "r²SCAN": 283.99, "RPBE": 284.09, "PBEsol": 284.16}, {"member": "bare Mo(110)", "note": "1s of C in C2H5N, bonded to 2 H and N, and to 3 Mo of the surface; its sort is unchecked against measurements", "r²SCAN": 284.9, "RPBE": 284.95, "PBEsol": 285.05}, {"member": "bare Rh(111)", "note": "1s of C in C2H5N, bonded to 2 H and N, and to Rh of the surface; its sort is unchecked against measurements", "r²SCAN": 284.01, "RPBE": 284.08, "PBEsol": 284.15}, {"member": "bare Ru(0001)", "note": "1s of C in C2H5N, bonded to 2 H and N, and to Ru of the surface; its sort is unchecked against measurements", "r²SCAN": 283.79, "RPBE": 283.88, "PBEsol": 283.94}, {"member": "bare W(110)", "note": "1s of C in C2H5N, bonded to 2 H and N, and to 2 W of the surface; its sort is unchecked against measurements", "r²SCAN": 285.1, "RPBE": 285.16, "PBEsol": 285.24}], "agreement": {"margin": 0.1, "all methods": {"on_each_member's_sign": {"agree": 7, "disagree": 0}, "on_each_pair's_order": {"agree": 16, "disagree": 0, "too_close_to_tell": 5}}, "RPBE against r²SCAN": {"on_each_member's_sign": {"agree": 7, "disagree": 0}, "on_each_pair's_order": {"agree": 16, "disagree": 0, "too_close_to_tell": 5}, "mean_difference": 0.0543, "mean_absolute_difference_as_percent_of_the_mean_size": 0.0, "mean_absolute_difference_in_changes_between_members_as_percent_of_their_mean_size": 12.8}, "PBEsol against r²SCAN": {"on_each_member's_sign": {"agree": 7, "disagree": 0}, "on_each_pair's_order": {"agree": 16, "disagree": 0, "too_close_to_tell": 5}, "mean_difference": 0.133, "mean_absolute_difference_as_percent_of_the_mean_size": 0.1, "mean_absolute_difference_in_changes_between_members_as_percent_of_their_mean_size": 13.3}}}, {"quantity": "shift from the substrate's own line, of a surface atom that the species has changed, in eV", "methods_and_checks": ["Plane-wave PAW DFT in VASP 6.6.1, as the difference of total energies with and without a core hole, corrected on a surface for the hole's periodic images. Each functional takes the same structure, which r²SCAN+rVV10 in our DFT code relaxed, mostly from a learned potential's proposal. Each element's binding energies are tied to one measured line, so the functionals' agreement on their size shows little, and it's their changes between members that test them. The runs have a frozen core, and on our test molecules r²SCAN's 2p shifts of Al, Si, P and S were on average 6 to 7% larger than all-electron PySCF's, by up to 0.6 eV, and some metals' were off by as large a share or more. A small shift whose initial- and final-state parts nearly cancel can be off by a larger one. A member with unlike atoms of an element gives the sort that its note names. Unless the quantity names an element, that atom can be of another element from one member to the next, as the one that binds comes first. Outside metals each face has its own zero, its vacuum level, so a change of binding energy between faces includes that of their potentials, and spectra wouldn't show it as it stands. Members can differ in their site and coverage, and their own records have the known errors."], "members": [{"member": "bare Co(0001)", "note": "2p3/2 of surface Co bonded to 9 Co, and to N and C of the species; its own record has a doubt; its sort is unchecked against measurements", "r²SCAN": 0.04, "RPBE": 0.05, "PBEsol": 0.04}, {"member": "bare Cu(111)", "note": "2p3/2 of surface Cu bonded to 9 Cu, and to N of the species; its sort is unchecked against measurements", "r²SCAN": -0.26, "RPBE": -0.26, "PBEsol": -0.25}, {"member": "bare Ir(111)", "note": "4f7/2 of surface Ir bonded to 9 Ir, and to N of the species; its sort is unchecked against measurements", "r²SCAN": -0.12, "RPBE": -0.12, "PBEsol": -0.1}, {"member": "bare Mo(110)", "note": "3d5/2 of surface Mo bonded to 10 Mo, and to N and C of the species; its sort is unchecked against measurements", "r²SCAN": 0.02, "RPBE": -0.01, "PBEsol": -0.01}, {"member": "bare Rh(111)", "note": "3d5/2 of surface Rh bonded to H and 9 Rh, and to C of the species; its sort is unchecked against measurements", "r²SCAN": 0.0, "RPBE": -0.03, "PBEsol": -0.07}, {"member": "bare Ru(0001)", "note": "3d5/2 of surface Ru bonded to 9 Ru, and to N of the species; its sort is unchecked against measurements", "r²SCAN": -0.17, "RPBE": -0.16, "PBEsol": -0.15}, {"member": "bare W(110)", "note": "4f7/2 of surface W bonded to 10 W, and to N of the species; its sort is unchecked against measurements", "r²SCAN": -0.11, "RPBE": -0.11, "PBEsol": -0.1}], "agreement": {"margin": 0.1, "all methods": {"on_each_member's_sign": {"agree": 2, "disagree": 0, "too_close_to_tell": 5}, "on_each_pair's_order": {"agree": 9, "disagree": 0, "too_close_to_tell": 12}}, "RPBE against r²SCAN": {"on_each_member's_sign": {"agree": 4, "disagree": 0, "too_close_to_tell": 3}, "on_each_pair's_order": {"agree": 11, "disagree": 0, "too_close_to_tell": 10}, "mean_difference": -0.00571, "mean_absolute_difference_as_percent_of_the_mean_size": 11.1, "mean_absolute_difference_in_changes_between_members_as_percent_of_their_mean_size": 14.3}, "PBEsol against r²SCAN": {"on_each_member's_sign": {"agree": 2, "disagree": 0, "too_close_to_tell": 5}, "on_each_pair's_order": {"agree": 9, "disagree": 0, "too_close_to_tell": 12}, "mean_difference": -0.00571, "mean_absolute_difference_as_percent_of_the_mean_size": 22.2, "mean_absolute_difference_in_changes_between_members_as_percent_of_their_mean_size": 27.1}}}]}